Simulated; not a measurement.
{"formula": "RhIrCuGa", "space_group": "F-43m", "property": "Mössbauer parameters", "of": {"nucleus": "193Ir"}, "method": {"name": "r²SCAN", "program": "dft", "known_error": "In our tests its isomer shifts missed 7 measured ones by 0.12 mm/s on average, of a range of 2.5, but none was in an alloy."}, "notes": ["The parameters are for atoms at rest. They are calculated with harder PAW data than usual. Velocities are for the γ ray of 73 keV.", "The isomer shift is against Ir metal, from the density at the nucleus by a straight line that is fitted to the measured shifts of 7 sites. So few sites make the known error itself unsure, and five of them are complex ions, which we calculated in salts of our own choice.", "The values leave out spin–orbit coupling."], "structure": {"cell": {"a": 5.955}, "sites": [["Rh", "4a", 0, 0, 0], ["Ir", "4b", 0.5, 0.5, 0.5], ["Cu", "4c", 0.25, 0.25, 0.25], ["Ga", "4d", 0.75, 0.75, 0.75]], "relaxed_in": "r²SCAN", "starting_structure": "a calculated one from the Alexandria database"}, "values": {"sites": {"Ir": {"isomer_shift_mm_per_s": -0.95, "quadrupole_splitting_mm_per_s": 0}}}, "ground_state": {"method": "r²SCAN", "program": "dft", "energy_above_hull_meV_per_atom": 86, "magnetic_order": "none"}, "notes_on_the_results": {"notes": ["By Löwdin's projections, Ir's d orbitals hold 8.18 electrons. These counts move charge from anions to cations, so they compare only between sites with like neighbours, and to about 0.03 electron."]}, "run_times": {"this_property": ["r²SCAN single point with electric field gradients, 2 runs (4 atoms, 800 eV cutoff): 69 s (19×19×19 k-mesh) and 2.8 min (27×27×27 k-mesh) on 4 vCPUs (Intel Xeon).", "r²SCAN single point (4 atoms, 16×16×16 k-mesh): 27 s on 4 vCPUs (Intel Xeon).", "Together these used 17 vCPU-minutes."]}}